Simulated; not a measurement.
{"formula": "P4O7", "space_group": "P2_1/c", "property": "Bader charges", "method": {"name": "r²SCAN+rVV10, with Bader's analysis of the density", "program": "our DFT code", "known_error": "In our tests on over 100 crystals, our DFT code's and VASP's mean charges of an element differed by 0.01 e in the median, and by about 0.3 e at most, in perchlorates, where our DFT code's match a calculation with all the electrons."}, "notes": ["Sites are numbered by element in the order of the structure's list, and are given only where an element's atoms differ by 0.05 e or more.", "A Bader charge is not an oxidation state: in a salt it's usually smaller, and in an alloy it also counts how the atoms share the space.", "Our own script averages the atoms' charges, and gives any maximum of the density on a bond between two like atoms of a non-metal or metalloid to those atoms.", "The remaining notes are on the crystal's structure and ground state.", "In a crystal of molecules, the gap in r²SCAN+rVV10 was typically 35 to 45% narrower than by G₀W₀ in our tests."], "values": {"mean_charges_e": {"P": 2.73, "O": -1.56}, "charges_of_unlike_sites_e": {"P1": 2.36, "P2": 3.84, "P3": 2.36, "P4": 2.35, "O1": -1.57, "O2": -1.56, "O3": -1.49, "O4": -1.56, "O5": -1.58, "O6": -1.58, "O7": -1.57}, "mean_basin_volumes_Å3": {"P": 11.3, "O": 15.3}}, "structure": {"cell": {"a": 6.62, "b": 9.667, "c": 10.916, "beta": 119.33}, "sites": [["P", "4e", 0.0183, 0.2099, 0.0178], ["P", "4e", 0.2121, 0.6052, 0.8827], ["P", "4e", 0.3551, 0.6026, 0.1783], ["P", "4e", 0.4663, 0.6601, 0.5521], ["O", "4e", 0.0141, 0.1818, 0.6383], ["O", "4e", 0.107, 0.6848, 0.1188], ["O", "4e", 0.1797, 0.5193, 0.7652], ["O", "4e", 0.2022, 0.6125, 0.5088], ["O", "4e", 0.3008, 0.5249, 0.0273], ["O", "4e", 0.3975, 0.7253, 0.9209], ["O", "4e", 0.4816, 0.2298, 0.3216]], "relaxed_in": "r²SCAN+rVV10", "starting_structure": "a measured one from the Crystallography Open Database"}, "ground_state": {"method": "r²SCAN+rVV10", "program": "our DFT code", "energy_above_hull_meV_per_atom": 120, "magnetic_order": "none"}, "notes_on_the_results": {"notes": ["The remaining notes are on the crystal's structure and ground state.", "Its volume ends 8% smaller than in the measured structure from which it began. The calculation leaves out thermal and zero-point expansion."]}, "run_times": {"this_property": ["Our DFT code, r²SCAN+rVV10 single point with Bader charges (44 atoms, 72 k-points): 48 s on 16 vCPUs (Intel Xeon)."]}}